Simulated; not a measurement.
{"formula": "Cs3NaMg2Pb2", "space_group": "Pm", "property": "refractive index and optical absorption", "method": {"name": "r²SCAN with spin–orbit coupling, by independent particles, with the shift that would give HSE06's gap without the coupling, and without excitons, local fields or phonons", "program": "dft", "known_error": "In our tests it missed 15 measured gaps of compounds of Tl, Pb or Bi by 0.4 eV on average, mostly too low, and eight refractive indices were 4% too high."}, "notes": ["Each transition is smeared by 0.1 eV, which limits how well an onset is placed.", "The remaining notes are on the crystal's structure and ground state.", "The ground state's two gaps alone don't show whether spin–orbit coupling has inverted the bands.", "Without spin–orbit coupling, the gap in r²SCAN of a compound of Pb, Bi or Po can be far wider than the real one, as it is in PbTe and Bi₂Te₃.", "With spin–orbit coupling a gap in r²SCAN is usually too narrow, unless the bands are inverted, so it needn't be nearer the real one than the gap without."], "caution": "Some of these results are doubtful; see the notes after them.", "values": {"refractive_index_at_long_wavelengths": 3.71, "electronic_permittivity": 13.8, "refractive_index_at_589_nm": 2.76, "refractive_index_at_589_nm_by_polarisation": {"at 37° from c": 3.01, "along b": 2.86, "at 25° from a": 2.47}, "birefringence_at_long_wavelengths": 0.899, "birefringence_at_589_nm": 0.535, "abbe_number": null, "onset_of_direct_absorption_at_1_per_μm_eV": 0.48, "onset_above_band_gap_eV": 0.42, "onset_of_direct_absorption_at_10_per_μm_eV": 1.05, "direct_absorption_at_589_nm_per_μm": 57, "efficiency_of_an_ideal_solar_cell_0.5_μm_thick_by_direct_absorption_percent": 0.1}, "structure": {"cell": {"a": 7.712, "b": 6.623, "c": 7.384, "beta": 101.83}, "sites": [["Cs", "1a", 0, 0, 0], ["Cs", "1a", 0.3499, 0, 0.6736], ["Cs", "1b", 0.0751, 0.5, 0.4078], ["Na", "1b", 0.662, 0.5, 0.6955], ["Mg", "2c", 0.5614, 0.2474, 0.2196], ["Pb", "1a", 0.7943, 0, 0.4751], ["Pb", "1b", 0.3478, 0.5, 0.956]], "relaxed_in": "r²SCAN", "starting_structure": "a calculated one from the Open Quantum Materials Database"}, "ground_state": {"method": "r²SCAN", "program": "dft", "energy_above_hull_meV_per_atom": 46, "magnetic_order": "none"}, "notes_on_the_results": {"notes": ["Every transition is moved up by 0.02 eV, which without the coupling would make the least direct gap 0.54 eV, as in HSE06. The coupling narrows r²SCAN's least direct gap by 0.19 eV, to 0.34 eV, which the shift makes 0.35 eV. It narrows r²SCAN's band gap by 0.16 eV, and the same change turns the 0.22 eV in HSE06 into 0.06 eV.", "Some polarisation reaches 1 per μm at 0.39 eV, and at 0.60 eV all of them do, a spread of 0.21 eV. The first polarisation lies along b and the last perpendicular to the bc plane, 90° apart.", "Up to 7 eV, the mean ε₂, smoothed by 0.1 eV, has a peak of 16 at 1.9 eV.", "Light of 589 nm lies above the direct gap, so the index there is the real part of a complex one, which we haven't tested and which can change fast with the wavelength. The mean index doesn't rise from 656 nm to 486, where it is 3.29 and 1.83, so it has no Abbe number.", "Sunlight (AM1.5G) offers 69.0 mA/cm² above the band gap of 0.06 eV, of which a film 500 nm thick on a mirror, with no reflection at its front, absorbs 65.9 by direct transitions. With only the radiative loss of a perfect absorber with that gap, a film's efficiency would be 0.1%.", "Without the coupling, by the same functional and shift, absorption would reach 1 per μm at 0.66 eV, which is 0.44 eV above its band gap of 0.22 eV; the spread between polarisations would be 0.20 eV; at 589 nm the absorption would be 63 per μm and the index 2.86; a film's efficiency would be 1.9%.", "The coupling could be strong enough here to have inverted the bands, which this crystal's symmetry wouldn't show. If it has, this isn't an ordinary insulator's spectrum.", "The onsets share the error of HSE06's gap. In our tests on 27 semiconductors to which it gave under 1 eV, HSE06 missed the measured gap by 0.2 eV on average."]}, "run_times": {"this_property": ["r²SCAN single point, 2 runs (8 atoms): 13 s (24 k-points) and 34 s (120 k-points) on 4 vCPUs (Intel Xeon).", "HSE06 single point with band energies, 2 runs (8 atoms, 40 k-points): 34 s (bands at 6 k-points) and 34 s (bands at 5 k-points) on 16 vCPUs (Intel Xeon).", "r²SCAN+SOC single point with band energies (8 atoms, 40 k-points, with a search for the band edges over many further k-points): 26 s on 16 vCPUs (Intel Xeon).", "r²SCAN+SOC ground state and band symmetries (8 atoms, 4×4×4 k-mesh): 93 s on 16 vCPUs (Intel Xeon).", "r²SCAN+SOC single point with independent-particle optics (8 atoms, 120 k-points, 960-point k-mesh for the optics, 206 bands): 15 min on 16 vCPUs (Intel Xeon).", "r²SCAN single point with independent-particle optics (8 atoms, 120 k-points, 960-point k-mesh for the optics, 103 bands): 1.7 min on 16 vCPUs (Intel Xeon).", "r²SCAN single point with independent-particle optics (8 atoms, 90 k-points, 103 bands, k·p interpolation between the k-points): 2.4 min on 4 vCPUs (Intel Xeon).", "Together these used 5.4 vCPU-hours."]}}